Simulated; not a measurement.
{"series": "Capture at the levels of Re_W in bulk 2H-WSe₂", "what_changes": "the charge", "about": "These values are gathered from the members' own records, and the series may have further members that aren't given here. A pair of members is compared in the methods that have both. The methods disagree on it if two put it in opposite orders, each by more than any stated margin, and it's otherwise too close to tell if one is within that margin. Signs are counted likewise. A percentage is null where the mean size is within the margin. Agreement between methods doesn't show that they're right.", "quantities": [{"quantity": "the level above the valence band, in eV", "methods_and_checks": ["DFT, in supercells of 120 to 224 sites, with the screened hybrid HSE06, r²SCAN with 1/ε∞ of exact exchange (DD-r²SCAN), the middle-range hybrid HISS and plain r²SCAN. Each has its own band edges and its own curves, along the line between the two charges' minima. A small v is a vacancy. HSE06's levels passed their lab check, missing 55 measured ones, mostly in Si, Ge and GaN, by 0.13 eV on average (10% of the gap), while HISS's and r²SCAN's failed it. HSE06's differences within a host missed by 0.14 eV, nearly their own mean size, its only three in oxides were about 0.4 eV too shallow, and no gate oxide or silicon nitride was checked."], "members": [{"member": "(+1/0)", "note": "Its own record has further notes.", "HSE06": 1.07, "DD-r²SCAN": 1.08, "HISS": 1.0, "r²SCAN": 0.92}, {"member": "(0/-1)", "note": "Its own record has further notes. It's outside the gap in r²SCAN.", "HSE06": 1.39, "DD-r²SCAN": 1.4, "HISS": 1.42, "r²SCAN": 1.17}], "agreement": {"margin": 0.03, "all methods": {"on_each_member's_sign": {"agree": 2, "disagree": 0}, "on_each_pair's_order": {"agree": 1, "disagree": 0}}, "DD-r²SCAN against HSE06": {"on_each_member's_sign": {"agree": 2, "disagree": 0}, "on_each_pair's_order": {"agree": 1, "disagree": 0}, "mean_difference": 0.01, "mean_absolute_difference_as_percent_of_the_mean_size": 0.8, "mean_absolute_difference_in_changes_between_members_as_percent_of_their_mean_size": 0.0}, "HISS against HSE06": {"on_each_member's_sign": {"agree": 2, "disagree": 0}, "on_each_pair's_order": {"agree": 1, "disagree": 0}, "mean_difference": -0.02, "mean_absolute_difference_as_percent_of_the_mean_size": 4.1, "mean_absolute_difference_in_changes_between_members_as_percent_of_their_mean_size": 31.3}, "r²SCAN against HSE06": {"on_each_member's_sign": {"agree": 2, "disagree": 0}, "on_each_pair's_order": {"agree": 1, "disagree": 0}, "mean_difference": -0.185, "mean_absolute_difference_as_percent_of_the_mean_size": 15.0, "mean_absolute_difference_in_changes_between_members_as_percent_of_their_mean_size": 21.9}}}, {"quantity": "the mean of the two charges' relaxation energies, in eV", "methods_and_checks": ["DFT, in supercells of 120 to 224 sites, with the screened hybrid HSE06, r²SCAN with 1/ε∞ of exact exchange (DD-r²SCAN), the middle-range hybrid HISS and plain r²SCAN. Each has its own band edges and its own curves, along the line between the two charges' minima. A small v is a vacancy. These missed their lab check: 20 in HSE06, mostly in GaN, were too large by 0.17 eV on average (53% of their mean), as an offset and not a factor, though changes within a host were good to 28%."], "members": [{"member": "(+1/0)", "note": "Its own record has further notes. DD-r²SCAN's and r²SCAN's rest on an extended curve.", "HSE06": 0.24, "DD-r²SCAN": 0.22, "HISS": 0.29, "r²SCAN": 0.17}, {"member": "(0/-1)", "note": "Its own record has further notes. r²SCAN's rests on an extended curve.", "HSE06": 0.2, "DD-r²SCAN": 0.16, "HISS": 0.23, "r²SCAN": 0.11}], "agreement": {"margin": 0.03, "all methods": {"on_each_member's_sign": {"agree": 2, "disagree": 0}, "on_each_pair's_order": {"agree": 1, "disagree": 0}}, "DD-r²SCAN against HSE06": {"on_each_member's_sign": {"agree": 2, "disagree": 0}, "on_each_pair's_order": {"agree": 1, "disagree": 0}, "mean_difference": -0.03, "mean_absolute_difference_as_percent_of_the_mean_size": 13.6, "mean_absolute_difference_in_changes_between_members_as_percent_of_their_mean_size": 50.0}, "HISS against HSE06": {"on_each_member's_sign": {"agree": 2, "disagree": 0}, "on_each_pair's_order": {"agree": 1, "disagree": 0}, "mean_difference": 0.04, "mean_absolute_difference_as_percent_of_the_mean_size": 18.2, "mean_absolute_difference_in_changes_between_members_as_percent_of_their_mean_size": 50.0}, "r²SCAN against HSE06": {"on_each_member's_sign": {"agree": 2, "disagree": 0}, "on_each_pair's_order": {"agree": 1, "disagree": 0}, "mean_difference": -0.08, "mean_absolute_difference_as_percent_of_the_mean_size": 36.4, "mean_absolute_difference_in_changes_between_members_as_percent_of_their_mean_size": 50.0}}}, {"quantity": "the classical barrier to capturing an electron, in eV, where the level is in the gap and the curves give one under 2.5", "methods_and_checks": ["DFT, in supercells of 120 to 224 sites, with the screened hybrid HSE06, r²SCAN with 1/ε∞ of exact exchange (DD-r²SCAN), the middle-range hybrid HISS and plain r²SCAN. Each has its own band edges and its own curves, along the line between the two charges' minima. A small v is a vacancy. These missed their lab check: half of 16 in HSE06 were 0.12 to 2.3 eV where the measured activation energy is under 0.09, so a high one doesn't show that the real capture is slow."], "members": [{"member": "(+1/0)", "note": "Its own record has further notes. HSE06's, DD-r²SCAN's, HISS's and r²SCAN's rest on an extended curve.", "HSE06": 0.04, "DD-r²SCAN": 0.08, "HISS": 0.08, "r²SCAN": 0.0}, {"member": "(0/-1)", "note": "Its own record has further notes.", "HSE06": 0.03, "DD-r²SCAN": 0.02, "HISS": 0.01}], "agreement": {"margin": 0.03, "all methods": {"on_each_member's_sign": {"agree": 0, "disagree": 0, "too_close_to_tell": 2}, "on_each_pair's_order": {"agree": 0, "disagree": 0, "too_close_to_tell": 1}}, "DD-r²SCAN against HSE06": {"on_each_member's_sign": {"agree": 1, "disagree": 0, "too_close_to_tell": 1}, "on_each_pair's_order": {"agree": 0, "disagree": 0, "too_close_to_tell": 1}, "mean_difference": 0.015, "mean_absolute_difference_as_percent_of_the_mean_size": 71.4, "mean_absolute_difference_in_changes_between_members_as_percent_of_their_mean_size": null}, "HISS against HSE06": {"on_each_member's_sign": {"agree": 1, "disagree": 0, "too_close_to_tell": 1}, "on_each_pair's_order": {"agree": 0, "disagree": 0, "too_close_to_tell": 1}, "mean_difference": 0.01, "mean_absolute_difference_as_percent_of_the_mean_size": 85.7, "mean_absolute_difference_in_changes_between_members_as_percent_of_their_mean_size": null}}}]}